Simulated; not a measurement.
{"formula": "Sr5P3F", "space_group": "P6_3/mcm", "property": "dielectric response", "method": {"name": "r²SCAN perturbation theory for the field, and r²SCAN+rVV10 finite displacements for the vibrations, at 0 K", "program": "dft", "known_error": "In our tests against measurements, in r²SCAN, electronic permittivities of main-group and closed-shell compounds were typically 4% too high (65 crystals), and static ones over 40 were from 6 to 130% too high, the largest worst (8, mostly measured at room temperature)."}, "notes": ["In our tests on crystals that have gaps under 1.5 eV and no Pb or Bi, the electronic permittivity was up to 40% off.", "The indices and the reflectance, at normal incidence, hold well below the gap and above the vibrations, and the polarisability is by Clausius and Mossotti's relation. A single permittivity is a mean over directions, and the single index and the reflectance follow from the mean electronic permittivity. The principal indices are listed lowest first, and the birefringence is their spread.", "Tensors have x along a and y in the plane of a and b, and a Born tensor is that of the atom at its site's listed position, with a row for each direction of the field. An element's sites are numbered in the structure's order.", "The listed frequencies are harmonic, at Γ and transverse, with each degenerate set given once, and a negative one is imaginary. Stability away from Γ wasn't calculated.", "The remaining notes are on the crystal's structure and ground state.", "The gap in r²SCAN+rVV10 is typically 20 to 30% too narrow, by our tests."], "caution": "Some of these results are doubtful; see the notes after them.", "structure": {"cell": {"a": 8.726, "c": 6.895}, "sites": [["Sr", "4d", "1/3", "2/3", 0], ["Sr", "6g", 0.2471, 0, 0.25], ["P", "6g", 0.6078, 0, 0.25], ["F", "2b", 0, 0, 0]], "relaxed_in": "r²SCAN+rVV10", "starting_structure": "a guess, made by putting other elements into another crystal's structure, and relaxing or resizing it with learned potentials"}, "values": {"static_permittivity": 40.4, "electronic_permittivity": 6.99, "ionic_permittivity": 33.4, "refractive_index": 2.64, "principal_refractive_indices": [2.606, 2.606, 2.718], "birefringence": 0.112, "reflectance_below_the_gap": 0.204, "electronic_polarisability_Å3_per_formula_unit": 36.2, "static_permittivity_tensor": [[17.0, 0, 0], [0, 17.0, 0], [0, 0, 87.2]], "electronic_permittivity_tensor": [[6.79, 0, 0], [0, 6.79, 0], [0, 0, 7.39]], "born_charges_e": [{"site": "Sr1", "mean": 2.26, "tensor": [[2.33, 0, 0], [0, 2.33, 0], [0, 0, 2.11]]}, {"site": "Sr2", "mean": 2.32, "tensor": [[2.14, 0, 0], [0, 2.73, 0], [0, 0, 2.1]]}, {"site": "P", "mean": -3.21, "tensor": [[-2.88, 0, 0], [0, -3.77, 0], [0, 0, -2.98]]}, {"site": "F", "mean": -1.85, "tensor": [[-1.99, 0, 0], [0, -1.99, 0], [0, 0, -1.58]]}], "infrared_active_frequencies_cm-1": [34, 97, 112, 135, 144, 182, 221, 266], "permittivity_that_each_adds": [22.6, 1.77, 0.88, 2.06, 2.25, 0.32, 3.52, 0.05], "other_optical_frequencies_cm-1": [-20, 60, 75, 89, 95, 100, 106, 106, 114, 117, 128, 145, 158, 166, 169, 180, 184, 184, 187, 210, 226, 226, 234, 251, 259, 267], "highest_polar_longitudinal_frequency_cm-1": 311}, "ground_state": {"method": "r²SCAN+rVV10", "program": "dft", "energy_above_hull_meV_per_atom": 0, "magnetic_order": "none"}, "notes_on_the_results": {"notes": ["The least direct gap is only 1.19 eV in r²SCAN+rVV10, whose gaps are usually too narrow, so the electronic permittivity and the figures that grow with it may be too large. In our tests r²SCAN's ε∞ was 7% above measurement in GaAs, but 29% in Cu₂O, whose band edge has d states.", "Of the 33.4 that the ions add to the mean permittivity, 22.6 comes from the vibration at 34 cm⁻¹ (kinetic energy 74% Sr and 26% P) and 3.52 from that at 221 cm⁻¹ (78% P and 22% Sr).", "The lowest optical vibration's kinetic energy is 97% Sr, and the highest one's 98% P.", "The lowest frequency is too near zero to tell whether the crystal would distort, since for such a vibration a real one under 20 cm⁻¹ can't be told from an imaginary one.", "By site, the lowest vibration's kinetic energy is 77% Sr2 and 20% Sr1.", "The structure's symmetry forbids piezoelectricity."]}, "run_times": {"this_property": ["r²SCAN+rVV10 finite-difference Γ-point phonons with their ground state, 2 runs (18 atoms): 78 s (80 k-points) and 3.4 min (252 k-points) on 16 vCPUs (AMD EPYC).", "r²SCAN DFPT permittivity and Born charges with their ground state (18 atoms, 80 k-points, 175-point k-mesh for the density and further k-points of its own for the field's response): 75 s on 16 vCPUs (AMD EPYC).", "Together these used 95 vCPU-minutes."]}}